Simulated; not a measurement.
{"subject": "Diffusion of Nb along the Σ5 (310)[001] symmetric tilt boundary of Mo (bcc)", "series": ["Solutes and the host's own atoms diffusing along the Σ5 (310)[001] symmetric tilt boundary of Mo (bcc), in which the moving element changes", "Diffusion of Nb along grain boundaries of Mo (bcc), in which the boundary changes", "Diffusion of Nb along the Σ5 (310)[001] symmetric tilt boundary of metals, in which the host changes"], "method": "Plane-wave PAW r²SCAN, at a cutoff of 450 eV, with no spin–orbit coupling, zero-point energy, tunnelling or entropy. The periodic cell has 130 sites and one defect, 9.3 Å from its images. Its size is fixed, as are the atoms at its second boundary, 13.2 Å away. The perfect crystal's cell has 128 sites, and meshes that are about as dense. A learned potential proposed the defect's forms and the hops between them, some of several atoms at once, within about 4.5 Å of the boundary. An optimiser of ours then relaxed on r²SCAN's forces the forms that might be lowest, and the forms and saddles of the lowest routes, aiming at 0.03 eV/Å, on 5 k-points and with a Gaussian smearing of 0.25 eV. Those runs had no spin. It passed by those of the host's hops that the potential, corrected by the case's DFT results, put about 0.3 eV or more under their route's top. Hops in which atoms pass from site to site in a ring round the cell were left out. Each relaxed hop was traced from end to end, in steps that move no atom by more than about 1 Å, so a short one may have no points but its ends and its top. No frequencies were calculated. Each energy is a single point on 26 k-points, with a search for lower electronic states, extrapolated from a smearing of 0.15 eV. There the program solves a few k-points and interpolates to the rest, and the search's trials take a coarser mesh. The other methods are such single points on r²SCAN's deciding structures, on 26 k-points, scaled to their own volume of Mo: PBEsol (300 eV, lengths × 0.9932) and RPBE (300 eV, lengths × 1.008). Lengths, charges and moments are r²SCAN's. A route is a chain of hops that carries Nb on without end, at least partly along the named direction, and its migration barrier is its highest point over that defect's lowest form. A guest and its vacancy or extra atom travel together, within about half the cell's width, so routes on which they part are left out. Each activation energy counts from the lowest state in its own cell, so where the boundary binds the mover it can have a higher one than the crystal and still carry more. An activation energy adds the cost of forming that defect from the lowest state of Nb in the same cell, with the host's atoms taken from or given to the perfect crystal.", "known_errors": "In random cases without a gap, a second search, twice as hard and on another potential, changed the easiest direction's value by 0.03 eV on average (2% of the mean value), and by over 0.1 eV in 4 of 32, and the other direction's by 0.02 eV on average (1% of the mean value), and by over 0.1 eV in 3 of 32. In tests, mostly of metals' grain boundaries, a new search in a cell of about twice the area changed the easiest direction's value by 0.15 eV on average (8% of the mean value), and by over 0.1 eV in 7 of 12, and the other direction's by 0.13 eV on average (6% of the mean value), and by over 0.1 eV in 3 of 11. One ordered boundary or interface at 0 K isn't a real one, which is more disordered and has many routes.", "lab_check": "This sort missed its lab check, of activation energies in metals. Differences between guests in one metal were off by 0.41 eV, or 148% of their measured size. Differences between metals' self-diffusion were off by 0.50 eV, or 54% of their measured size. Most guests' measurements are of the triple product, which includes segregation, and were compared with the route's top over the guest in the perfect crystal. The median of three of our higher-energy boundaries stood for a polycrystal. Each was taken in its easiest direction, though a real polycrystal needs the harder ones too.", "clean_boundary": {"method": "r²SCAN", "crystal": "bcc", "sigma": 5, "disorientation_deg": 36.87, "energy_J_m2": 1.835, "excess_volume_A": 0.24, "work_of_separation_J_m2": 4.91, "roomiest_hole_radius_A": 2.19, "roomiest_hole_radius_in_the_bulk_A": 1.76, "repeat_in_coincidence_cells": 1, "found_by": "A search of 1,734 trials on interatomic potentials, ranked by the learned PET-MAD, varied the grains' slide, the boundary's number of atoms and its repeat, at the crystal's composition. r²SCAN relaxed the lowest candidates, and this is the lowest of those that ended soundly, or the simplest that ties with it."}, "doubts": ["Some of these results are doubtful; see the notes after them."], "in_the_perfect_crystal": [{"defect": "Nb on a site", "searched": {"PET-MAD": {"starts": 5, "forms": 1}, "r²SCAN": {"forms": 1}}, "forms": [{"form": "A", "Nb": {"neighbours_A": {"Mo": [2.75, 2.75, 2.75, 2.75, 2.75, 2.75, 2.75, 2.75, 3.16, 3.16, 3.16, 3.16, 3.16, 3.16]}, "next_atom_beyond_those_A": 4.46, "Voronoi_volume_A3": 15.9, "from_the_nearest_Mo_site_A": 0.0, "Bader_charge_e": 0.69}, "over_the_lowest_form_eV": {"r²SCAN": 0.0}}], "lowest_form_over_the_lowest_state_of_Nb_here_eV": {"r²SCAN": 0.0, "PBEsol": 0.0, "RPBE": 0.0}}, {"defect": "Nb in place of Mo, with one Mo vacancy", "searched": {"PET-MAD": {"starts": 25, "forms": 5, "paths": 16}, "r²SCAN": {"forms": 5, "paths": 3, "further_tops_looked_at": 1}}, "forms": [{"form": "A", "Nb": {"neighbours_A": {"Mo": [2.74, 2.74, 2.74, 2.74, 2.75, 2.75, 2.75, 2.75, 3.16, 3.16, 3.16, 3.16, 3.19, 3.19]}, "next_atom_beyond_those_A": 4.46, "Voronoi_volume_A3": 15.9, "from_the_nearest_Mo_site_A": 0.0, "Bader_charge_e": 0.67}, "emptiest_Mo_site_before_it_was_emptied": {"neighbours_A": {"Mo": [2.73, 2.73, 2.73, 2.73, 2.73, 2.73, 2.73, 2.73, 3.15, 3.15, 3.15, 3.15, 3.15, 3.15]}, "next_atom_beyond_those_A": 4.46, "Voronoi_volume_A3": 15.6}, "nearest_atom_to_that_site_now_A": 2.71, "Nb_to_that_A": 6.3, "over_the_lowest_form_eV": {"r²SCAN": 0.0}}, {"form": "B", "Nb": {"neighbours_A": {"Mo": [2.74, 2.75, 2.75, 2.75, 2.75, 2.75, 2.75, 2.77, 3.16, 3.16, 3.16, 3.16, 3.16, 3.17]}, "next_atom_beyond_those_A": 4.46, "Voronoi_volume_A3": 16.0, "from_the_nearest_Mo_site_A": 0.0, "Bader_charge_e": 0.69}, "emptiest_Mo_site_before_it_was_emptied": {"neighbours_A": {"Mo": [2.73, 2.73, 2.73, 2.73, 2.73, 2.73, 2.73, 2.73, 3.15, 3.15, 3.15, 3.15, 3.15, 3.15]}, "next_atom_beyond_those_A": 4.46, "Voronoi_volume_A3": 15.6}, "nearest_atom_to_that_site_now_A": 2.7, "Nb_to_that_A": 5.22, "over_the_lowest_form_eV": {"r²SCAN": 0.01}}, {"form": "C", "Nb": {"neighbours_A": {"Mo": [2.75, 2.75, 2.75, 2.75, 2.75, 2.75, 2.75, 2.75, 3.15, 3.15, 3.15, 3.15, 3.17, 3.17]}, "next_atom_beyond_those_A": 4.45, "Voronoi_volume_A3": 15.9, "from_the_nearest_Mo_site_A": 0.01, "Bader_charge_e": 0.69}, "emptiest_Mo_site_before_it_was_emptied": {"neighbours_A": {"Mo": [2.73, 2.73, 2.73, 2.73, 2.73, 2.73, 2.73, 2.73, 3.15, 3.15, 3.15, 3.15, 3.15, 3.15]}, "next_atom_beyond_those_A": 4.46, "Voronoi_volume_A3": 15.6}, "nearest_atom_to_that_site_now_A": 2.7, "Nb_to_that_A": 4.44, "over_the_lowest_form_eV": {"r²SCAN": 0.02}}, {"form": "D", "Nb": {"neighbours_A": {"Mo": [2.72, 2.72, 2.72, 2.76, 2.77, 2.77, 2.82, 3.11, 3.11, 3.11, 3.2, 3.2, 3.2]}, "next_atom_beyond_those_A": 4.36, "Voronoi_volume_A3": 17.7, "from_the_nearest_Mo_site_A": 0.09, "Bader_charge_e": 0.72}, "emptiest_Mo_site_before_it_was_emptied": {"neighbours_A": {"Mo": [2.73, 2.73, 2.73, 2.73, 2.73, 2.73, 2.73, 2.73, 3.15, 3.15, 3.15, 3.15, 3.15, 3.15]}, "next_atom_beyond_those_A": 4.46, "Voronoi_volume_A3": 15.6}, "nearest_atom_to_that_site_now_A": 2.64, "Nb_to_that_A": 2.64, "over_the_lowest_form_eV": {"r²SCAN": 0.03}}], "lowest_form_over_the_lowest_state_of_Nb_here_eV": {"r²SCAN": 3.05, "PBEsol": 2.96, "RPBE": 2.75}, "main_hops": [{"hop": 1, "between_forms": ["D", "D"], "atoms_that_move_A": [["Nb", 2.55]], "Nb_at_the_top": {"neighbours_A": {"Mo": [2.69, 2.69, 2.69, 2.7, 2.7, 2.7]}, "next_atom_beyond_those_A": 3.38, "Voronoi_volume_A3": 19.8, "Bader_charge_e": 0.71}, "top_over_its_two_ends_eV": {"r²SCAN": [1.14, 1.14]}, "top_over_the_lowest_form_eV": {"r²SCAN": 1.17}}, {"hop": 2, "between_forms": ["D", "C"], "atoms_that_move_A": [["Mo", 2.68]], "Mo_at_the_top": {"neighbours_A": {"Mo": [2.65, 2.66, 2.66, 2.7, 2.71, 2.71]}, "next_atom_beyond_those_A": 3.19, "Voronoi_volume_A3": 19.3, "Bader_charge_e": 0.1}, "top_over_its_two_ends_eV": {"r²SCAN": [1.36, 1.37]}, "top_over_the_lowest_form_eV": {"r²SCAN": 1.39}}], "lowest_route_in_any_direction": {"hops_in_a_repeat": 7, "repeat_A": 2.74, "highest_hop": 2, "migration_barrier_eV": {"r²SCAN": 1.39, "PBEsol": 1.29, "RPBE": 1.23}}}, {"defect": "Nb as an interstitial, or on a site beside an interstitial Mo atom", "not_calculated": "The learned potential put this defect's forms, and any routes that it found, over 1 eV above another's."}], "at_the_boundary": [{"defect": "Nb on a site", "searched": {"PET-MAD": {"starts": 21, "forms": 5}, "r²SCAN": {"forms": 2}}, "forms": [{"form": "A", "Nb": {"height_A": 0.0, "neighbours_A": {"Mo": [2.66, 2.67, 2.69, 2.69, 3.0, 3.0, 3.11, 3.11, 3.16, 3.17, 3.18, 3.19, 3.31, 3.31]}, "next_atom_beyond_those_A": 4.15, "Voronoi_volume_A3": 17.8, "from_the_nearest_Mo_site_A": 0.03, "Bader_charge_e": 0.67}, "over_the_lowest_form_eV": {"r²SCAN": 0.0}}], "lowest_form_over_the_lowest_state_of_Nb_here_eV": {"r²SCAN": 0.0, "PBEsol": 0.0, "RPBE": 0.0}}, {"defect": "Nb in place of Mo, with one Mo vacancy", "searched": {"PET-MAD": {"starts": 167, "forms": 169, "paths": 630}, "r²SCAN": {"forms": 28, "paths": 18, "further_tops_looked_at": 22}}, "forms": [{"form": "A", "Nb": {"height_A": 0.7, "neighbours_A": {"Mo": [2.65, 2.82, 2.84, 2.85, 3.01, 3.03, 3.07, 3.12, 3.2, 3.3, 3.31, 3.44, 3.5]}, "next_atom_beyond_those_A": 3.86, "Voronoi_volume_A3": 20.7, "from_the_nearest_Mo_site_A": 0.53, "Bader_charge_e": 0.77}, "emptiest_Mo_site_before_it_was_emptied": {"height_A": 1.19, "neighbours_A": {"Mo": [2.53, 2.63, 2.63, 2.64, 2.73, 2.77, 3.09, 3.09, 3.12, 3.15, 3.15, 3.2, 3.32]}, "next_atom_beyond_those_A": 3.95, "Voronoi_volume_A3": 16.4}, "nearest_atom_to_that_site_now_A": 2.01, "Nb_to_that_A": 2.01, "over_the_lowest_form_eV": {"r²SCAN": 0.0}}, {"form": "B", "Nb": {"height_A": 1.14, "neighbours_A": {"Mo": [2.54, 2.65, 2.67, 2.69, 2.78, 2.8, 3.07, 3.1, 3.14, 3.2, 3.24, 3.27, 3.28]}, "next_atom_beyond_those_A": 3.82, "Voronoi_volume_A3": 16.9, "from_the_nearest_Mo_site_A": 0.09, "Bader_charge_e": 0.63}, "emptiest_Mo_site_before_it_was_emptied": {"height_A": 1.19, "neighbours_A": {"Mo": [2.53, 2.63, 2.63, 2.64, 2.73, 2.77, 3.09, 3.09, 3.12, 3.15, 3.15, 3.2, 3.32]}, "next_atom_beyond_those_A": 3.95, "Voronoi_volume_A3": 16.4}, "nearest_atom_to_that_site_now_A": 2.24, "Nb_to_that_A": 5.16, "over_the_lowest_form_eV": {"r²SCAN": 0.54}}, {"form": "C", "Nb": {"height_A": 2.01, "neighbours_A": {"Mo": [2.66, 2.66, 2.77, 2.78, 2.78, 2.79, 2.95, 3.08, 3.14, 3.17, 3.18, 3.23]}, "next_atom_beyond_those_A": 3.61, "Voronoi_volume_A3": 17.9, "from_the_nearest_Mo_site_A": 0.12, "Bader_charge_e": 0.64}, "emptiest_Mo_site_before_it_was_emptied": {"height_A": 1.19, "neighbours_A": {"Mo": [2.53, 2.63, 2.63, 2.64, 2.73, 2.77, 3.09, 3.09, 3.12, 3.15, 3.15, 3.2, 3.32]}, "next_atom_beyond_those_A": 3.95, "Voronoi_volume_A3": 16.4}, "nearest_atom_to_that_site_now_A": 2.21, "Nb_to_that_A": 2.7, "over_the_lowest_form_eV": {"r²SCAN": 0.54}}, {"form": "D", "Nb": {"height_A": 2.02, "neighbours_A": {"Mo": [2.65, 2.69, 2.71, 2.76, 2.78, 2.79, 2.84, 3.1, 3.17, 3.19, 3.21, 3.23]}, "next_atom_beyond_those_A": 3.81, "Voronoi_volume_A3": 18.1, "from_the_nearest_Mo_site_A": 0.1, "Bader_charge_e": 0.63}, "emptiest_Mo_site_before_it_was_emptied": {"height_A": 0.0, "neighbours_A": {"Mo": [2.63, 2.63, 2.63, 2.63, 2.99, 2.99, 3.09, 3.09, 3.15, 3.15, 3.2, 3.2, 3.29, 3.29]}, "next_atom_beyond_those_A": 4.19, "Voronoi_volume_A3": 17.3}, "nearest_atom_to_that_site_now_A": 2.38, "Nb_to_that_A": 2.92, "over_the_lowest_form_eV": {"r²SCAN": 0.93}}, {"form": "E", "Nb": {"height_A": 0.04, "neighbours_A": {"Mo": [2.64, 2.65, 2.66, 2.67, 2.95, 3.04, 3.12, 3.13, 3.14, 3.19, 3.21, 3.24, 3.31]}, "next_atom_beyond_those_A": 4.13, "Voronoi_volume_A3": 18.2, "from_the_nearest_Mo_site_A": 0.07, "Bader_charge_e": 0.59}, "emptiest_Mo_site_before_it_was_emptied": {"height_A": 2.11, "neighbours_A": {"Mo": [2.63, 2.64, 2.7, 2.72, 2.73, 2.74, 2.77, 2.99, 3.12, 3.15, 3.15, 3.15, 3.17]}, "next_atom_beyond_those_A": 3.95, "Voronoi_volume_A3": 16.0}, "nearest_atom_to_that_site_now_A": 2.47, "Nb_to_that_A": 3.06, "over_the_lowest_form_eV": {"r²SCAN": 0.99}}, {"form": "F", "Nb": {"height_A": 1.13, "neighbours_A": {"Mo": [2.57, 2.66, 2.68, 2.69, 2.77, 2.8, 3.11, 3.15, 3.15, 3.15, 3.18, 3.2]}, "next_atom_beyond_those_A": 3.79, "Voronoi_volume_A3": 17.7, "from_the_nearest_Mo_site_A": 0.11, "Bader_charge_e": 0.58}, "emptiest_Mo_site_before_it_was_emptied": {"height_A": 0.0, "neighbours_A": {"Mo": [2.63, 2.63, 2.63, 2.63, 2.99, 2.99, 3.09, 3.09, 3.15, 3.15, 3.2, 3.2, 3.29, 3.29]}, "next_atom_beyond_those_A": 4.19, "Voronoi_volume_A3": 17.3}, "nearest_atom_to_that_site_now_A": 2.42, "Nb_to_that_A": 3.12, "over_the_lowest_form_eV": {"r²SCAN": 1.0}}, {"form": "G", "Nb": {"height_A": 1.15, "neighbours_A": {"Mo": [2.55, 2.64, 2.7, 2.71, 2.82, 3.01, 3.09, 3.1, 3.14, 3.15, 3.22, 3.24]}, "next_atom_beyond_those_A": 3.78, "Voronoi_volume_A3": 18.0, "from_the_nearest_Mo_site_A": 0.14, "Bader_charge_e": 0.61}, "emptiest_Mo_site_before_it_was_emptied": {"height_A": 2.11, "neighbours_A": {"Mo": [2.63, 2.64, 2.7, 2.72, 2.73, 2.74, 2.77, 2.99, 3.12, 3.15, 3.15, 3.15, 3.17]}, "next_atom_beyond_those_A": 3.95, "Voronoi_volume_A3": 16.0}, "nearest_atom_to_that_site_now_A": 2.47, "Nb_to_that_A": 2.73, "over_the_lowest_form_eV": {"r²SCAN": 1.11}}], "lowest_form_over_the_lowest_state_of_Nb_here_eV": {"r²SCAN": 1.65, "PBEsol": 1.66, "RPBE": 1.52}, "main_hops": [{"hop": 1, "between_forms": ["C", "G"], "atoms_that_move_A": [["Nb", 2.66]], "Nb_at_the_top": {"height_A": 1.48, "neighbours_A": {"Mo": [2.59, 2.66, 2.68, 2.74, 2.76, 2.8]}, "next_atom_beyond_those_A": 3.41, "Voronoi_volume_A3": 20.1, "Bader_charge_e": 0.63}, "top_over_its_two_ends_eV": {"r²SCAN": [1.24, 0.67]}, "top_over_the_lowest_form_eV": {"r²SCAN": 1.77}}, {"hop": 2, "between_forms": ["one that isn't listed", "one that isn't listed"], "atoms_that_move_A": [["Mo", 2.42]], "Mo_at_the_top": {"height_A": 1.06, "neighbours_A": {"Mo": [2.53, 2.68, 2.72, 2.76, 2.99, 3.06, 3.14, 3.25]}, "next_atom_beyond_those_A": 3.3, "Voronoi_volume_A3": 20.4, "Bader_charge_e": 0.14}, "top_over_the_lowest_form_eV": {"r²SCAN": 1.8}}, {"hop": 3, "between_forms": ["one that isn't listed", "D"], "atoms_that_move_A": [["Mo", 2.21]], "Mo_at_the_top": {"height_A": 0.62, "neighbours_A": {"Mo": [2.48, 2.61, 2.64, 2.68, 2.94, 2.97]}, "next_atom_beyond_those_A": 3.26, "Voronoi_volume_A3": 20.1, "Bader_charge_e": 0.11}, "top_over_the_lowest_form_eV": {"r²SCAN": 1.82}}, {"hop": 4, "between_forms": ["one that isn't listed", "one that isn't listed"], "atoms_that_move_A": [["Mo", 2.56]], "Mo_at_the_top": {"height_A": 2.39, "neighbours_A": {"Mo": [2.63, 2.65, 2.68, 2.8, 2.81, 2.93, 2.96, 3.14], "Nb": [2.8]}, "next_atom_beyond_those_A": 3.56, "Voronoi_volume_A3": 18.7, "Bader_charge_e": -0.02}, "top_over_the_lowest_form_eV": {"r²SCAN": 1.83}}, {"hop": 5, "between_forms": ["A", "one that isn't listed"], "atoms_that_move_A": [["Mo", 2.34]], "Mo_at_the_top": {"height_A": 0.71, "neighbours_A": {"Nb": [2.5], "Mo": [2.59, 2.63, 2.7, 2.93, 2.98, 3.17, 3.23]}, "next_atom_beyond_those_A": 3.57, "Voronoi_volume_A3": 20.0, "Bader_charge_e": 0.02}, "top_over_the_lowest_form_eV": {"r²SCAN": 1.85}}, {"hop": 6, "between_forms": ["E", "D"], "atoms_that_move_A": [["Nb", 2.99]], "Nb_at_the_top": {"height_A": 1.25, "neighbours_A": {"Mo": [2.46, 2.65, 2.76, 2.78, 2.86]}, "next_atom_beyond_those_A": 3.18, "Voronoi_volume_A3": 20.0, "Bader_charge_e": 0.67}, "top_over_its_two_ends_eV": {"r²SCAN": [0.87, 0.92]}, "top_over_the_lowest_form_eV": {"r²SCAN": 1.86}}, {"hop": 7, "between_forms": ["one that isn't listed", "one that isn't listed"], "atoms_that_move_A": [["Mo", 2.45]], "Mo_at_the_top": {"height_A": 1.04, "neighbours_A": {"Mo": [2.57, 2.64, 2.75, 2.8, 3.03, 3.09, 3.13]}, "next_atom_beyond_those_A": 3.28, "Voronoi_volume_A3": 20.6, "Bader_charge_e": 0.13}, "top_over_the_lowest_form_eV": {"r²SCAN": 1.87}}, {"hop": 8, "between_forms": ["one that isn't listed", "F"], "atoms_that_move_A": [["Mo", 2.26]], "Mo_at_the_top": {"height_A": 0.62, "neighbours_A": {"Mo": [2.46, 2.63, 2.66, 2.7, 2.93, 2.94]}, "next_atom_beyond_those_A": 3.22, "Voronoi_volume_A3": 20.2, "Bader_charge_e": 0.13}, "top_over_the_lowest_form_eV": {"r²SCAN": 1.9}}, {"hop": 9, "between_forms": ["B", "F"], "atoms_that_move_A": [["Mo", 2.29]], "Mo_at_the_top": {"height_A": 0.62, "neighbours_A": {"Mo": [2.48, 2.6, 2.63, 2.68, 2.92, 2.98]}, "next_atom_beyond_those_A": 3.27, "Voronoi_volume_A3": 20.3, "Bader_charge_e": 0.14}, "top_over_its_two_ends_eV": {"r²SCAN": [1.4, 0.94]}, "top_over_the_lowest_form_eV": {"r²SCAN": 1.93}}], "lowest_route_along_[001]": {"hops_in_a_repeat": 30, "repeat_A": {"[001]": 6.3, "[1-30]": 0.0}, "highest_hop": 6, "migration_barrier_eV": {"r²SCAN": 1.86, "PBEsol": 1.79, "RPBE": 1.71}}, "lowest_route_along_[1-30]": {"hops_in_a_repeat": 28, "repeat_A": {"[001]": 1.58, "[1-30]": 4.98}, "highest_hop": 9, "migration_barrier_eV": {"r²SCAN": 1.93, "PBEsol": 1.91, "RPBE": 1.8}}}, {"defect": "Nb as an interstitial, or on a site beside an interstitial Mo atom", "searched": {"PET-MAD": {"starts": 152, "forms": 68, "paths": 1253}, "r²SCAN": {"forms": 14, "paths": 7, "further_tops_looked_at": 19}}, "forms": [{"form": "A", "Nb": {"height_A": 0.0, "neighbours_A": {"Mo": [2.63, 2.63, 2.71, 2.71, 2.9, 2.9, 3.11, 3.11, 3.15, 3.15, 3.22, 3.22, 3.39, 3.39]}, "next_atom_beyond_those_A": 4.06, "Voronoi_volume_A3": 17.5, "from_the_nearest_Mo_site_A": 0.06, "Bader_charge_e": 0.69}, "Mo_atom_farthest_off_a_site": {"height_A": 0.0, "neighbours_A": {"Mo": [2.44, 2.44, 2.51, 2.51, 2.81, 2.82, 2.87, 2.87]}, "next_atom_beyond_those_A": 3.43, "Voronoi_volume_A3": 15.7, "from_the_nearest_Mo_site_A": 1.64}, "Nb_to_that_A": 4.56, "host_atoms_well_off_their_sites": 3, "over_the_lowest_form_eV": {"r²SCAN": 0.0}}, {"form": "B", "Nb": {"height_A": 0.0, "neighbours_A": {"Mo": [2.63, 2.63, 2.71, 2.71, 2.89, 2.9, 3.1, 3.11, 3.14, 3.15, 3.22, 3.22, 3.38, 3.39]}, "next_atom_beyond_those_A": 4.05, "Voronoi_volume_A3": 17.5, "from_the_nearest_Mo_site_A": 0.06, "Bader_charge_e": 0.69}, "Mo_atom_farthest_off_a_site": {"height_A": 0.01, "neighbours_A": {"Mo": [2.44, 2.44, 2.51, 2.52, 2.81, 2.82, 2.87, 2.88]}, "next_atom_beyond_those_A": 3.44, "Voronoi_volume_A3": 15.8, "from_the_nearest_Mo_site_A": 1.64}, "Nb_to_that_A": 4.57, "host_atoms_well_off_their_sites": 3, "over_the_lowest_form_eV": {"r²SCAN": 0.0}}, {"form": "C", "Nb": {"height_A": 1.06, "neighbours_A": {"Mo": [2.66, 2.67, 2.74, 2.89, 2.93, 2.94, 2.98, 3.03, 3.1, 3.17, 3.25, 3.29, 3.3]}, "next_atom_beyond_those_A": 3.7, "Voronoi_volume_A3": 18.0, "from_the_nearest_Mo_site_A": 0.32, "Bader_charge_e": 0.67}, "Mo_atom_farthest_off_a_site": {"height_A": 0.0, "neighbours_A": {"Mo": [2.44, 2.45, 2.5, 2.51, 2.81, 2.84, 2.88], "Nb": [2.94]}, "next_atom_beyond_those_A": 3.36, "Voronoi_volume_A3": 15.9, "from_the_nearest_Mo_site_A": 1.67}, "Nb_to_that_A": 2.94, "host_atoms_well_off_their_sites": 3, "over_the_lowest_form_eV": {"r²SCAN": 0.07}}, {"form": "D", "Nb": {"height_A": 0.0, "neighbours_A": {"Mo": [2.51, 2.51, 2.56, 2.57, 2.71, 2.71]}, "next_atom_beyond_those_A": 3.06, "Voronoi_volume_A3": 16.4, "from_the_nearest_Mo_site_A": 1.58, "Bader_charge_e": 0.59}, "host_atoms_well_off_their_sites": 2, "over_the_lowest_form_eV": {"r²SCAN": 0.31}}, {"form": "E", "Nb": {"height_A": 0.0, "neighbours_A": {"Mo": [2.68, 2.73, 2.93, 2.94, 2.94, 2.95, 3.05, 3.06, 3.11, 3.12, 3.22, 3.22, 3.35, 3.37, 3.4]}, "next_atom_beyond_those_A": 3.91, "Voronoi_volume_A3": 18.7, "from_the_nearest_Mo_site_A": 0.18, "Bader_charge_e": 0.81}, "Mo_atom_farthest_off_a_site": {"height_A": 0.21, "neighbours_A": {"Mo": [2.34, 2.39, 2.5, 2.55, 2.6, 2.73, 2.78, 2.8], "Nb": [2.94]}, "next_atom_beyond_those_A": 3.32, "Voronoi_volume_A3": 13.9, "from_the_nearest_Mo_site_A": 1.69}, "Nb_to_that_A": 2.94, "host_atoms_well_off_their_sites": 1, "over_the_lowest_form_eV": {"r²SCAN": 0.43}}, {"form": "F", "Nb": {"height_A": 0.94, "neighbours_A": {"Mo": [2.61, 2.62, 2.65, 2.68, 2.89, 2.91, 2.93, 3.05, 3.16, 3.23, 3.25]}, "next_atom_beyond_those_A": 3.31, "Voronoi_volume_A3": 17.2, "from_the_nearest_Mo_site_A": 0.58, "Bader_charge_e": 0.66}, "Mo_atom_farthest_off_a_site": {"height_A": 0.96, "neighbours_A": {"Mo": [2.44, 2.45, 2.49, 2.52, 2.62, 2.73, 2.96]}, "next_atom_beyond_those_A": 3.28, "Voronoi_volume_A3": 15.7, "from_the_nearest_Mo_site_A": 1.38}, "Nb_to_that_A": 4.95, "host_atoms_well_off_their_sites": 2, "over_the_lowest_form_eV": {"r²SCAN": 0.65}}], "lowest_form_over_the_lowest_state_of_Nb_here_eV": {"r²SCAN": 2.11, "PBEsol": 1.98, "RPBE": 1.95}, "main_hops": [{"hop": 1, "between_forms": ["B", "D"], "atoms_that_move_A": [["Mo", 2.05], ["Mo", 2.04], ["Mo", 1.64], ["Nb", 1.59], ["Mo", 1.26], ["Mo", 1.26]], "Nb_at_the_top": {"height_A": 0.25, "neighbours_A": {"Mo": [2.5, 2.59, 2.63, 2.69, 2.69, 2.9, 2.92, 2.92, 2.97]}, "next_atom_beyond_those_A": 3.2, "Voronoi_volume_A3": 16.3, "Bader_charge_e": 0.55}, "top": "A saddle that converged only to 0.10 eV/Å.", "top_over_its_two_ends_eV": {"r²SCAN": [0.48, 0.17]}, "top_over_the_lowest_form_eV": {"r²SCAN": 0.48}}, {"hop": 2, "between_forms": ["E", "B"], "atoms_that_move_A": [["Mo", 2.62], ["Mo", 2.25], ["Mo", 1.63], ["Mo", 1.59], ["Mo", 0.89]], "Mo_at_the_top": {"height_A": 0.96, "neighbours_A": {"Mo": [2.48, 2.49, 2.54, 2.55, 2.59, 2.69], "Nb": [2.63]}, "next_atom_beyond_those_A": 3.01, "Voronoi_volume_A3": 15.2, "Bader_charge_e": -0.27}, "top_over_its_two_ends_eV": {"r²SCAN": [0.35, 0.78]}, "top_over_the_lowest_form_eV": {"r²SCAN": 0.78}}, {"hop": 3, "between_forms": ["D", "F"], "atoms_that_move_A": [["Nb", 2.7], ["Mo", 2.43], ["Mo", 1.64], ["Mo", 1.29], ["Mo", 0.94], ["Mo", 0.84]], "Nb_at_the_top": {"height_A": 0.2, "neighbours_A": {"Mo": [2.4, 2.43, 2.58, 2.62, 2.63, 2.64, 2.66, 2.83]}, "next_atom_beyond_those_A": 3.24, "Voronoi_volume_A3": 14.5, "Bader_charge_e": 0.2}, "top_over_its_two_ends_eV": {"r²SCAN": [1.62, 1.28]}, "top_over_the_lowest_form_eV": {"r²SCAN": 1.93}}], "lowest_route_along_[001]": {"hops_in_a_repeat": 5, "repeat_A": {"[001]": 3.15, "[1-30]": 0.0}, "highest_hop": 2, "migration_barrier_eV": {"r²SCAN": 0.78, "PBEsol": 0.77, "RPBE": 0.68}}, "lowest_route_along_[1-30]": {"hops_in_a_repeat": 5, "repeat_A": {"[001]": 1.58, "[1-30]": 4.98}, "highest_hop": 3, "migration_barrier_eV": {"r²SCAN": 1.93, "PBEsol": 1.89, "RPBE": 1.79}}}], "result": {"in the perfect crystal": {"carried_in_r²SCAN_by": "Nb in place of Mo, with one Mo vacancy", "activation_energy_eV": {"r²SCAN": 4.44, "PBEsol": 4.26, "RPBE": 3.98}}, "along [001]": {"carried_in_r²SCAN_by": "Nb as an interstitial, or on a site beside an interstitial Mo atom", "activation_energy_eV": {"r²SCAN": 2.9, "PBEsol": 2.75, "RPBE": 2.63}}, "along [1-30]": {"carried_in_r²SCAN_by": "Nb in place of Mo, with one Mo vacancy", "activation_energy_eV": {"r²SCAN": 3.59, "PBEsol": 3.58, "RPBE": 3.31}}, "segregation_energy_eV_negative_if_bound": {"r²SCAN": -0.08, "PBEsol": -0.08, "RPBE": -0.07}, "easiest_top_over_the_lowest_state_in_the_perfect_crystal_eV": {"r²SCAN": 2.81, "PBEsol": 2.67, "RPBE": 2.56}, "easiest_direction_less_the_perfect_crystal_eV": {"r²SCAN": -1.54, "PBEsol": -1.51, "RPBE": -1.35}, "agreement": "The methods agree on the sign. In r²SCAN, PBEsol and RPBE the activation energy is lower along the boundary. They span 0.19 eV, or 12% of the largest.", "with_the_segregation_energy_counted": {"about": "That difference plus the segregation energy is the change in the activation energy of the flux of Nb, while it's dilute and in equilibrium with the perfect crystal. A strongly bound one soon fills its sites, and then gains less.", "easiest_direction_less_the_perfect_crystal_eV": {"r²SCAN": -1.63, "PBEsol": -1.59, "RPBE": -1.42}, "agreement": "The methods agree on the sign. In r²SCAN, PBEsol and RPBE that flux has a lower activation energy along the boundary. They span 0.21 eV, or 13% of the largest."}, "log10_rates": {"about": "The common logarithm of (kT/h) exp(−E/kT), per second, with that activation energy as E. The prefactor is assumed, and entropies and correlation are left out, so it may be off by a few powers of ten.", "at_100_C": {"easiest direction": {"r²SCAN": -26.3, "PBEsol": -24.3, "RPBE": -22.6, "spread": 3.7}, "perfect crystal": {"r²SCAN": -47.1, "PBEsol": -44.6, "RPBE": -40.9, "spread": 6.2}}, "at_400_C": {"easiest direction": {"r²SCAN": -8.6, "PBEsol": -7.4, "RPBE": -6.5, "spread": 2.1}, "perfect crystal": {"r²SCAN": -20.1, "PBEsol": -18.7, "RPBE": -16.7, "spread": 3.4}}}}, "structures": {"of": "Nb as an interstitial, or on a site beside an interstitial Mo atom, at the boundary, relaxed in r²SCAN", "cell_A": [[7.8769, 4.9818, 0.0], [-7.8769, 4.9818, 0.0], [0.0, 0.0, 26.3914]], "boundary_at_z_A": 13.2, "symbols": "Mo Mo Mo Mo Mo Mo Mo Mo Mo Mo Mo Mo Mo Mo Mo Mo Mo Mo Mo Mo Mo Mo Mo Mo Mo Mo Mo Mo Mo Mo Mo Mo Mo Mo Mo Mo Mo Mo Mo Mo Mo Mo Mo Mo Mo Mo Mo Mo Mo Mo Mo Mo Mo Mo Mo Mo Mo Mo Mo Mo Mo Mo Mo Mo Mo Mo Mo Mo Mo Mo Mo Mo Mo Mo Mo Mo Mo Mo Mo Mo Mo Mo Mo Mo Mo Mo Mo Mo Mo Mo Mo Mo Mo Mo Mo Mo Mo Mo Mo Mo Mo Mo Mo Mo Mo Mo Mo Mo Mo Mo Mo Mo Mo Mo Mo Mo Mo Mo Mo Mo Mo Mo Mo Mo Mo Mo Mo Mo Mo Mo Nb", "lowest_form_A": [[-3.15, 9.43, 0.0], [-3.57, 6.48, 1.19], [-2.73, 6.48, 25.2], [0.0, 9.43, 0.0], [-0.42, 6.48, 1.19], [0.42, 6.48, 25.2], [1.58, 4.44, 0.0], [1.15, 1.5, 1.19], [2.0, 1.5, 25.2], [3.15, 9.43, 0.0], [2.73, 6.48, 1.19], [3.57, 6.48, 25.2], [6.3, 9.43, 0.0], [5.88, 6.48, 1.19], [6.72, 6.48, 25.2], [-1.92, 8.48, 2.09], [-1.96, 5.47, 3.09], [-3.55, 7.48, 4.09], [-1.99, 9.46, 5.06], [-2.01, 6.48, 6.06], [-3.6, 8.47, 7.06], [-3.61, 5.48, 8.05], [-2.07, 7.48, 9.03], [-0.54, 9.46, 10.06], [-2.26, 8.5, 12.04], [2.67, 2.48, 9.03], [1.32, 5.55, 13.12], [-0.88, 8.5, 14.35], [-2.67, 6.49, 15.41], [-2.61, 9.46, 16.34], [-1.08, 7.48, 17.36], [-2.68, 5.48, 18.36], [-2.69, 8.48, 19.33], [-1.15, 6.47, 20.34], [-1.16, 9.46, 21.34], [-2.75, 7.48, 22.3], [-4.34, 5.47, 23.3], [-1.23, 8.48, 24.3], [1.23, 8.48, 2.1], [1.19, 5.47, 3.09], [-0.4, 7.48, 4.09], [1.17, 9.46, 5.07], [1.14, 6.47, 6.06], [-0.46, 8.48, 7.06], [-0.46, 5.48, 8.04], [1.07, 7.48, 9.02], [2.66, 9.49, 10.05], [-0.48, 6.49, 10.98], [0.94, 8.54, 12.02], [3.9, 5.78, 12.88], [2.22, 8.36, 14.34], [0.45, 6.47, 15.38], [0.55, 9.45, 16.37], [2.06, 7.46, 17.36], [0.46, 5.48, 18.34], [0.45, 8.47, 19.34], [2.0, 6.48, 20.34], [1.99, 9.46, 21.33], [0.4, 7.48, 22.3], [-1.2, 5.47, 23.3], [1.92, 8.48, 24.3], [2.81, 3.5, 2.1], [2.77, 0.49, 3.09], [1.18, 2.5, 4.09], [2.74, 4.48, 5.06], [2.72, 1.5, 6.05], [1.12, 3.48, 7.06], [1.11, 0.49, 8.05], [4.28, 1.49, 11.01], [4.18, 4.46, 10.02], [1.07, 1.43, 11.0], [2.52, 3.38, 12.05], [3.41, 0.58, 13.28], [3.79, 3.55, 14.38], [2.15, 1.56, 15.5], [2.07, 4.51, 16.34], [3.65, 2.5, 17.37], [2.05, 0.49, 18.37], [2.03, 3.5, 19.34], [3.58, 1.49, 20.34], [3.56, 4.48, 21.33], [1.97, 2.5, 22.31], [0.38, 0.49, 23.3], [3.5, 3.5, 24.3], [4.38, 8.48, 2.1], [4.34, 5.47, 3.09], [2.75, 7.48, 4.09], [4.32, 9.47, 5.07], [4.29, 6.47, 6.05], [2.69, 8.48, 7.05], [2.68, 5.48, 8.02], [4.22, 7.49, 8.98], [5.84, 9.48, 10.02], [2.58, 6.54, 10.89], [4.29, 8.48, 11.95], [6.3, 5.99, 13.2], [5.25, 8.38, 14.4], [3.66, 6.41, 15.39], [3.64, 9.45, 16.34], [5.2, 7.48, 17.4], [3.62, 5.47, 18.35], [3.6, 8.47, 19.33], [5.15, 6.47, 20.35], [5.14, 9.46, 21.33], [3.55, 7.48, 22.3], [1.96, 5.47, 23.3], [5.07, 8.48, 24.3], [7.53, 8.48, 2.09], [7.5, 5.47, 3.08], [5.91, 7.48, 4.09], [7.47, 9.47, 5.06], [7.45, 6.47, 6.04], [5.86, 8.48, 7.04], [5.83, 5.47, 8.0], [7.4, 7.48, 8.99], [8.96, 9.45, 10.05], [5.72, 6.47, 10.8], [7.36, 8.37, 11.99], [8.72, 5.78, 13.51], [8.32, 8.48, 14.44], [6.88, 6.47, 15.59], [6.76, 9.48, 16.38], [8.38, 7.49, 17.41], [6.77, 5.47, 18.4], [6.75, 8.48, 19.35], [8.31, 6.47, 20.35], [8.29, 9.47, 21.33], [6.7, 7.48, 22.3], [5.11, 5.47, 23.31], [8.22, 8.48, 24.3], [-1.57, 5.58, 13.2]], "top_of_the_easiest_route_A": [[-3.15, 9.43, 0.0], [-3.57, 6.48, 1.19], [-2.73, 6.48, 25.2], [0.0, 9.43, 0.0], [-0.42, 6.48, 1.19], [0.42, 6.48, 25.2], [1.58, 4.44, 0.0], [1.15, 1.5, 1.19], [2.0, 1.5, 25.2], [3.15, 9.43, 0.0], [2.73, 6.48, 1.19], [3.57, 6.48, 25.2], [6.3, 9.43, 0.0], [5.88, 6.48, 1.19], [6.72, 6.48, 25.2], [-1.9, 8.47, 2.1], [-1.93, 5.46, 3.08], [-3.5, 7.47, 4.09], [-1.93, 9.45, 5.07], [-1.93, 6.46, 6.04], [-3.52, 8.46, 7.06], [-3.51, 5.46, 7.99], [-1.97, 7.45, 9.02], [-0.37, 9.41, 10.12], [-3.56, 6.36, 10.97], [-2.22, 8.36, 12.08], [-0.42, 3.52, 11.98], [-1.23, 8.52, 14.5], [-2.7, 6.55, 15.53], [-2.79, 9.53, 16.41], [-1.18, 7.51, 17.4], [-2.77, 5.51, 18.38], [-2.79, 8.5, 19.36], [-1.22, 6.5, 20.35], [-1.22, 9.48, 21.34], [-2.8, 7.49, 22.31], [-4.38, 5.48, 23.31], [-1.25, 8.48, 24.3], [1.25, 8.47, 2.09], [1.22, 5.46, 3.09], [-0.35, 7.47, 4.1], [1.22, 9.44, 5.06], [1.22, 6.46, 6.07], [-0.37, 8.45, 7.08], [-0.36, 5.45, 8.02], [1.2, 7.46, 9.07], [2.81, 9.41, 9.83], [-0.46, 6.32, 10.9], [0.52, 7.79, 12.58], [1.66, 5.46, 13.26], [2.05, 8.48, 14.49], [0.38, 6.5, 15.4], [0.38, 9.52, 16.35], [1.95, 7.51, 17.37], [0.38, 5.51, 18.36], [0.37, 8.5, 19.34], [1.93, 6.5, 20.34], [1.93, 9.48, 21.32], [0.35, 7.5, 22.3], [-1.23, 5.48, 23.31], [1.9, 8.48, 24.3], [2.83, 3.49, 2.09], [2.8, 0.48, 3.08], [1.23, 2.48, 4.08], [2.8, 4.47, 5.07], [2.79, 1.47, 6.04], [1.21, 3.48, 7.04], [1.19, 0.47, 8.0], [2.78, 2.48, 8.98], [4.33, 4.46, 10.08], [1.11, 1.57, 10.81], [2.67, 3.3, 12.06], [6.53, 0.6, 13.27], [3.55, 3.57, 14.48], [1.96, 1.52, 15.33], [1.94, 4.54, 16.38], [3.5, 2.53, 17.39], [1.94, 0.53, 18.34], [1.94, 3.52, 19.34], [3.5, 1.52, 20.35], [3.5, 4.5, 21.33], [1.92, 2.51, 22.31], [0.35, 0.5, 23.3], [3.47, 3.5, 24.3], [4.4, 8.47, 2.09], [4.37, 5.46, 3.09], [2.8, 7.46, 4.08], [4.37, 9.44, 5.06], [4.37, 6.45, 6.06], [2.78, 8.43, 7.01], [2.79, 5.46, 8.06], [4.36, 7.4, 9.03], [5.92, 9.41, 9.98], [2.77, 6.47, 11.09], [2.09, 9.77, 12.24], [4.68, 5.55, 13.19], [5.22, 8.46, 14.4], [3.51, 6.52, 15.37], [3.56, 9.52, 16.36], [5.1, 7.51, 17.38], [3.52, 5.52, 18.35], [3.52, 8.5, 19.34], [5.08, 6.5, 20.34], [5.08, 9.48, 21.34], [3.5, 7.5, 22.31], [1.92, 5.48, 23.3], [5.05, 8.48, 24.3], [7.55, 8.47, 2.09], [7.52, 5.46, 3.08], [5.95, 7.46, 4.08], [7.52, 9.45, 5.06], [7.51, 6.45, 6.05], [5.93, 8.44, 7.03], [5.94, 5.44, 8.07], [7.48, 7.45, 8.99], [9.11, 9.47, 10.03], [5.92, 6.42, 11.02], [4.41, 8.45, 11.96], [11.76, 5.87, 13.57], [8.31, 8.45, 14.44], [6.63, 6.5, 15.44], [6.7, 9.5, 16.37], [8.26, 7.5, 17.37], [6.67, 5.51, 18.37], [6.67, 8.5, 19.34], [8.24, 6.5, 20.34], [8.23, 9.48, 21.33], [6.65, 7.49, 22.3], [5.08, 5.48, 23.3], [8.2, 8.48, 24.3], [-0.21, 0.68, 13.17]]}, "notes_on_the_results": {"doubts": ["For Nb as an interstitial, or on a site beside an interstitial Mo atom, at the boundary: its highest hop along [001] moves 5 atoms at once, by 9.0 Å in all, in a cell only 9.3 Å wide, so its barrier may depend on that width.", "For Nb as an interstitial, or on a site beside an interstitial Mo atom, at the boundary: its highest hop along [1-30] moves 6 atoms at once, by 9.8 Å in all, in a cell only 9.3 Å wide, so its barrier may depend on that width."]}, "run_times": ["search for forms and paths on the learned potential PET-MAD, 25 runs (127 to 131 atoms): 3 to 3,672 s each on 8 vCPUs (AMD EPYC, Intel Xeon).", "search for forms and paths on the learned potential PET-MAD, 2 runs (129 to 131 atoms): 1,522 to 5,077 s each on 16 vCPUs (AMD EPYC, Intel Xeon).", "r²SCAN relaxations of forms, paths and saddles in the DFT code, 103 runs (127 to 131 atoms): 227 to 13,677 s each on 8 vCPUs (AMD EPYC, AMD EPYC 9755, Intel Xeon, Intel Xeon 6975P-C).", "r²SCAN single point, with a search for lower electronic states, in the DFT code, 33 runs (127 to 131 atoms): 33 to 65 s each on one H100.", "PBEsol stresses of the perfect crystal, for its lattice, in the DFT code (1 atoms): 5 s on 16 vCPUs (AMD EPYC).", "PBEsol single point, with a search for lower electronic states, in the DFT code, 3 runs (128 to 130 atoms): 143 to 294 s each on 16 vCPUs (AMD EPYC).", "RPBE stresses of the perfect crystal, for its lattice, in the DFT code (1 atoms): 4 s on 16 vCPUs (AMD EPYC).", "RPBE single point, with a search for lower electronic states, in the DFT code, 3 runs (128 to 130 atoms): 108 to 432 s each on 16 vCPUs (AMD EPYC, AMD EPYC 9755).", "PBEsol single point, with a search for lower electronic states, in the DFT code, 13 runs (127 to 131 atoms): 20 to 34 s each on one H100.", "RPBE single point, with a search for lower electronic states, in the DFT code, 13 runs (127 to 131 atoms): 16 to 27 s each on one H100.", "r²SCAN single point, with a search for lower electronic states, in the DFT code, 2 runs (128 to 130 atoms): 265 to 606 s each on 16 vCPUs (AMD EPYC)."]}